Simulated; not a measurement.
{"material": "amorphous SiO₂/largely crystalline HfO₂ with an oxide layer of 75% Ga and 25% Y", "family": "dipole layers between amorphous silica and largely crystalline hafnia", "design": {"dopant": "Ga", "codopant": "Y", "share": 25}, "added_cations_1e14_per_cm2": {"Ga": 5.44, "Y": 1.81}, "method": "Learned potentials made this structure. NEP89 quenched the two films, and PET-MAD relaxed them, and then, with every mass set to 25 u, melted the middle of the stack at 5000 K, held it at 3200 K for 4.5 ps, cooled it to 1400 K in 9 ps and then to 100 K, and relaxed it. r²SCAN at 500 eV (PAW, Γ point, dipole correction) then relaxed it for up to 12 steps, towards 0.12 eV/Å. Atoms tagged 0 stayed where the potentials put them, and those tagged 2 moved as one body. The undoped stacks' and crystalline oxides' values were calculated beforehand in the DFT code, with the same PAW files. A threshold shift is the vacuum step of a blank, which is the same stack with a layer of HfO₂, less this stack's.", "check_against_measurements": "This method missed its check: for six elements, differences between mean shifts were 0.32 V off, where 0.25 was allowed and predicting no change gives 0.44. That supports a large change's direction, and not its size. The other quantities are unchecked. No measured shift was compared for Ga. Measured with Y alone, in other stacks: −0.14 V for 0.1 nm of its oxide, and −0.22 V for 0.7 nm (Zheng et al., IEEE Transactions on Electron Devices, 2022).", "limits": "There is no silicon channel, gate metal or fixed charge, and the layer was put at the interface by hand. The potentials have no explicit long-range electrostatics. PET-MAD's energies favour large dipoles more than r²SCAN's do, so it probably exaggerates differences between layers. The slab's free faces can set its gap. The melt's height is fixed by an assumed volume for each oxide, which the added thickness mostly repeats.", "note": "This is one small glass. Its step scatters from glass to glass by 0.6 to 1.2 V, depending on the layer, so only the mean of many is a prediction. A state's shares are as the DFT code divides it among the atoms, and another division would give other shares.", "zero_of_the_shifts": "The blank only adds HfO₂ to HfO₂, which should shift nothing, yet its vacuum step lies 0.26 ± 0.05 V from that of the stack with no layer, for an unknown cause. So the zero of these shifts is unsure by about that much, and those from the blank were mostly more negative than the measured ones. This layer's mean shift is negative from the blank and positive from the stack with no layer, so the calculation doesn't show which way it moves a threshold.", "threshold_shift_of_all_cells_V": {"mean": -0.03, "standard_error": 0.063, "cells": 128, "mean_from_the_stack_with_no_layer": 0.234}, "r2SCAN": {"vacuum_step_hafnia_less_silica_eV": -2.513, "slab_gap_eV": 3.722, "highest_filled_state_shares": {"Si": 0.03, "O": 0.95, "Hf": 0.0, "Ga": 0.01, "Y": 0.0}, "lowest_empty_state_shares": {"Si": 0.01, "O": 0.49, "Hf": 0.41, "Ga": 0.08, "Y": 0.0}, "threshold_shift_V": 0.371, "largest_force_left_eV_per_angstrom": 0.046, "dopants": {"Ga": {"effective_coordination_number": 3.83, "oxygen_bond_angstrom": 1.835, "share_of_its_oxygens_on_Si": 0.64, "share_of_its_oxygens_on_Hf": 0.45}, "Y": {"effective_coordination_number": 6.01, "oxygen_bond_angstrom": 2.295, "share_of_its_oxygens_on_Si": 0.7, "share_of_its_oxygens_on_Hf": 0.3}}, "Si_O_Si_bridges": 35, "oxygens_on_one_Si": 26, "O_O_bonds": 0}, "structure_from_the_learned_potentials": {"cell_angstrom": [10.5, 10.5, 29.0], "elements": "Si Si O O O Si O Si Si O O Si O O Si O O O O O O Si O O Si Si Si Si O O O Si O O O O Si O Si O O O O O Si O O O Si O O Si O Si O O Si O O O Si O Si O O O O O Si O Si O Hf O Hf O O O O O O O O O Hf Hf Hf Hf O O O O O O O Hf Hf Hf O O O O O Hf Hf O O O O Hf O Hf O O O Hf O Hf Hf O Hf O O Hf O O O O Hf Hf Hf O Hf O O O O O Hf O Hf O O O O O Ga O Ga Y Ga O Y O Ga O O O Ga O O Ga O O", "tags": "11010011101110000100101101000010011000100000001101111100010111110011101111111111112121212122211211222122222122221212212212121221212111212111122211111111111111111111", "positions_angstrom": [[0.292, 6.591, 14.7], [5.927, 7.65, 9.678], [6.332, 1.3, 5.342], [4.186, 6.804, 14.752], [5.314, 8.679, 8.549], [4.929, 1.329, 6.195], [4.361, 8.871, 12.444], [7.92, 2.861, 10.334], [0.818, 9.471, 11.43], [9.841, 3.925, 7.069], [6.667, 3.484, 11.157], [6.371, 2.008, 14.859], [1.29, 3.17, 11.705], [1.359, 10.039, 5.588], [8.41, 9.022, 7.536], [3.289, 8.158, 5.769], [5.456, 6.79, 6.565], [9.326, 2.932, 11.126], [3.045, 9.826, 7.781], [9.927, 9.384, 7.107], [4.633, 6.754, 10.158], [8.284, 3.799, 7.53], [3.768, 0.787, 12.608], [0.606, 7.814, 11.477], [10.483, 0.13, 6.234], [10.29, 6.437, 11.698], [7.74, 1.018, 6.116], [6.879, 6.454, 7.26], [4.402, 2.863, 6.276], [0.426, 1.409, 7.104], [2.344, 9.547, 10.95], [3.821, 6.833, 6.548], [3.861, 0.31, 5.505], [8.052, 4.431, 13.203], [5.6, 5.384, 12.789], [8.003, 7.577, 6.931], [0.567, 2.962, 7.495], [3.082, 6.84, 8.026], [0.22, 3.587, 10.589], [7.867, 2.301, 7.103], [8.279, 9.181, 9.128], [9.19, 0.723, 5.362], [6.716, 6.516, 8.879], [3.444, 5.372, 5.921], [4.472, 10.071, 8.555], [1.948, 3.514, 6.921], [7.645, 1.307, 10.062], [4.482, 0.008, 10.115], [2.856, 9.693, 6.151], [0.384, 5.809, 13.188], [8.747, 6.872, 11.896], [3.494, 5.832, 9.265], [6.612, 8.126, 11.074], [6.578, 4.126, 12.603], [8.104, 3.951, 9.122], [0.556, 2.949, 9.113], [3.469, 4.04, 6.871], [10.442, 5.231, 10.652], [7.447, 10.14, 6.898], [1.21, 2.267, 17.448], [0.274, 2.363, 16.065], [0.641, 10.168, 12.894], [4.17, 8.018, 15.783], [0.366, 8.163, 14.495], [3.98, 4.497, 8.376], [5.157, 0.792, 7.729], [2.634, 5.553, 10.569], [7.225, 7.835, 13.797], [3.738, 10.107, 11.497], [7.414, 4.981, 6.835], [7.73, 8.085, 12.265], [8.498, 9.546, 12.338], [7.557, 7.372, 15.69], [7.731, 7.576, 17.865], [7.626, 1.112, 19.549], [10.369, 0.885, 15.547], [9.393, 0.027, 19.67], [9.263, 5.294, 19.154], [7.546, 2.613, 18.124], [7.585, 10.209, 18.003], [6.319, 5.114, 18.812], [2.187, 2.599, 19.95], [2.359, 9.478, 23.65], [5.934, 10.491, 19.843], [2.357, 2.794, 22.124], [9.864, 9.875, 14.32], [5.856, 8.043, 22.13], [9.378, 9.068, 18.115], [4.107, 6.64, 21.644], [9.338, 7.79, 19.927], [9.358, 9.475, 23.655], [7.606, 9.162, 21.837], [2.356, 1.418, 23.597], [6.044, 7.814, 19.921], [5.8, 2.498, 19.954], [4.109, 0.129, 23.222], [2.226, 8.971, 18.407], [8.483, 4.239, 15.081], [2.357, 6.669, 23.599], [0.607, 9.162, 21.834], [0.61, 6.641, 21.643], [9.656, 3.446, 16.722], [0.607, 3.912, 21.831], [5.857, 2.795, 22.124], [7.608, 0.128, 23.223], [2.355, 4.227, 23.651], [7.606, 6.642, 21.644], [3.993, 2.242, 18.163], [4.106, 1.391, 21.64], [7.608, 5.378, 23.223], [0.61, 1.39, 21.639], [9.357, 2.794, 22.124], [0.512, 7.655, 17.916], [5.858, 4.223, 23.653], [5.994, 0.478, 14.625], [4.107, 5.378, 23.225], [7.608, 1.39, 21.64], [6.004, 9.019, 18.358], [0.608, 5.378, 23.222], [9.358, 6.665, 23.597], [0.658, 1.135, 19.482], [4.108, 3.912, 21.836], [2.131, 7.749, 19.944], [9.357, 8.044, 22.128], [4.124, 9.787, 18.234], [4.11, 9.165, 21.833], [9.357, 1.414, 23.593], [3.219, 7.586, 17.101], [2.358, 8.045, 22.127], [4.138, 0.926, 19.642], [0.608, 0.129, 23.22], [3.71, 4.548, 17.073], [7.529, 6.441, 19.549], [2.306, 10.49, 19.85], [5.857, 9.472, 23.658], [9.526, 2.538, 19.87], [9.358, 4.225, 23.651], [6.947, 5.306, 15.747], [5.673, 3.42, 18.069], [0.589, 3.266, 14.749], [0.497, 6.488, 19.541], [5.858, 1.412, 23.591], [7.608, 3.912, 21.834], [5.854, 6.664, 23.599], [9.316, 6.182, 15.298], [0.645, 10.166, 17.957], [2.429, 5.912, 17.025], [1.625, 5.101, 18.52], [8.677, 10.378, 10.415], [3.789, 6.489, 12.272], [4.506, 10.22, 13.894], [5.703, 8.175, 16.406], [4.698, 4.636, 14.911], [3.072, 4.681, 13.535], [9.075, 3.635, 18.462], [7.94, 2.29, 15.006], [10.457, 10.297, 10.385], [3.615, 9.415, 15.254], [2.503, 3.411, 18.26], [8.866, 8.927, 15.992], [1.412, 5.886, 15.569], [1.481, 3.942, 13.283], [5.846, 3.023, 13.639], [5.603, 2.781, 16.094]]}, "structure_after_r2SCAN": {"cell_angstrom": [10.5, 10.5, 29.0], "elements": "Si Si O O O Si O Si Si O O Si O O Si O O O O O O Si O O Si Si Si Si O O O Si O O O O Si O Si O O O O O Si O O O Si O O Si O Si O O Si O O O Si O Si O O O O O Si O Si O Hf O Hf O O O O O O O O O Hf Hf Hf Hf O O O O O O O Hf Hf Hf O O O O O Hf Hf O O O O Hf O Hf O O O Hf O Hf Hf O Hf O O Hf O O O O Hf Hf Hf O Hf O O O O O Hf O Hf O O O O O Ga O Ga Y Ga O Y O Ga O O O Ga O O Ga O O", "tags": "11010011101110000100101101000010011000100000001101111100010111110011101111111111112121212122211211222122222122221212212212121221212111212111122211111111111111111111", "positions_angstrom": [[0.043, 6.486, 14.627], [5.853, 7.612, 9.654], [6.332, 1.3, 5.342], [3.858, 6.698, 14.59], [5.314, 8.679, 8.549], [4.929, 1.329, 6.195], [4.145, 8.798, 12.38], [7.785, 2.837, 10.269], [0.693, 9.405, 11.368], [9.841, 3.925, 7.069], [6.446, 3.436, 10.966], [6.08, 1.902, 14.658], [1.124, 3.127, 11.681], [1.359, 10.039, 5.588], [8.41, 9.022, 7.536], [3.289, 8.158, 5.769], [5.456, 6.79, 6.565], [9.186, 2.842, 11.087], [3.045, 9.826, 7.781], [9.927, 9.384, 7.107], [4.585, 6.696, 10.143], [8.284, 3.799, 7.53], [3.46, 0.699, 12.54], [0.406, 7.764, 11.367], [10.483, 0.13, 6.234], [10.09, 6.395, 11.607], [7.74, 1.018, 6.116], [6.879, 6.454, 7.26], [4.402, 2.863, 6.276], [0.426, 1.409, 7.104], [2.197, 9.427, 10.812], [3.821, 6.833, 6.548], [3.861, 0.31, 5.505], [7.771, 4.359, 13.0], [5.313, 5.286, 12.66], [8.003, 7.577, 6.931], [0.567, 2.962, 7.495], [3.082, 6.84, 8.026], [0.076, 3.537, 10.552], [7.867, 2.301, 7.103], [8.279, 9.181, 9.128], [9.19, 0.723, 5.362], [6.716, 6.516, 8.879], [3.444, 5.372, 5.921], [4.472, 10.071, 8.555], [1.948, 3.514, 6.921], [7.483, 1.286, 9.989], [4.386, -0.016, 10.113], [2.856, 9.693, 6.151], [0.168, 5.761, 13.094], [8.561, 6.844, 11.855], [3.446, 5.811, 9.238], [6.496, 8.202, 11.016], [6.292, 4.043, 12.422], [8.104, 3.951, 9.122], [0.556, 2.949, 9.113], [3.469, 4.04, 6.871], [10.257, 5.176, 10.588], [7.447, 10.14, 6.898], [0.83, 2.112, 17.255], [-0.131, 2.263, 15.908], [0.561, 10.005, 12.874], [3.818, 7.887, 15.639], [0.212, 8.049, 14.497], [3.98, 4.497, 8.376], [5.157, 0.792, 7.729], [2.494, 5.567, 10.483], [6.894, 7.724, 13.674], [3.548, 10.04, 11.417], [7.414, 4.981, 6.835], [7.549, 8.057, 12.231], [8.377, 9.477, 12.431], [7.239, 7.207, 15.529], [7.358, 7.371, 17.682], [7.202, 0.867, 19.344], [10.018, 0.798, 15.366], [8.983, -0.197, 19.464], [8.868, 5.056, 19.0], [7.12, 2.351, 17.928], [7.158, 9.98, 17.817], [5.998, 4.864, 18.579], [1.797, 2.353, 19.756], [1.922, 9.208, 23.444], [5.512, 10.255, 19.672], [1.919, 2.524, 21.919], [9.66, 9.726, 14.181], [5.419, 7.773, 21.924], [8.979, 8.863, 17.905], [3.67, 6.37, 21.438], [8.926, 7.553, 19.745], [8.921, 9.204, 23.449], [7.169, 8.892, 21.632], [1.919, 1.148, 23.391], [5.621, 7.55, 19.724], [5.351, 2.26, 19.75], [3.672, -0.141, 23.016], [1.806, 8.762, 18.215], [8.271, 4.128, 14.844], [1.92, 6.398, 23.394], [0.17, 8.892, 21.629], [0.173, 6.371, 21.438], [9.249, 3.291, 16.607], [0.17, 3.642, 21.626], [5.42, 2.525, 21.919], [7.171, -0.142, 23.017], [1.918, 3.957, 23.445], [7.168, 6.372, 21.438], [3.578, 1.985, 17.925], [3.669, 1.121, 21.435], [7.17, 5.108, 23.018], [0.172, 1.12, 21.433], [8.92, 2.524, 21.918], [0.103, 7.443, 17.727], [5.421, 3.953, 23.448], [5.707, 0.367, 14.475], [3.67, 5.108, 23.02], [7.171, 1.12, 21.434], [5.589, 8.796, 18.197], [0.171, 5.108, 23.017], [8.92, 6.395, 23.392], [0.24, 0.914, 19.273], [3.67, 3.642, 21.631], [1.708, 7.523, 19.747], [8.92, 7.774, 21.923], [3.71, 9.569, 18.065], [3.673, 8.894, 21.628], [8.92, 1.144, 23.387], [2.867, 7.398, 16.941], [1.921, 7.774, 21.922], [3.713, 0.694, 19.433], [0.171, -0.141, 23.015], [3.422, 4.357, 16.954], [7.142, 6.224, 19.346], [1.872, 10.261, 19.657], [5.419, 9.202, 23.453], [9.081, 2.3, 19.692], [8.921, 3.955, 23.446], [6.691, 5.168, 15.536], [5.253, 3.198, 17.861], [0.083, 3.243, 14.6], [0.086, 6.261, 19.333], [5.421, 1.142, 23.386], [7.171, 3.642, 21.629], [5.417, 6.393, 23.394], [9.036, 6.095, 15.138], [0.243, 9.978, 17.742], [2.144, 5.703, 16.902], [1.28, 4.894, 18.361], [8.584, 10.434, 10.343], [3.542, 6.471, 12.203], [4.185, 10.12, 13.823], [5.351, 8.007, 16.247], [4.461, 4.53, 14.746], [2.801, 4.586, 13.472], [8.598, 3.414, 18.304], [7.638, 2.219, 14.811], [10.344, 10.363, 10.427], [3.27, 9.304, 15.164], [2.131, 3.197, 18.086], [8.562, 8.771, 15.83], [1.1, 5.658, 15.471], [1.188, 3.921, 13.25], [5.571, 2.915, 13.432], [5.268, 2.649, 15.881]]}, "run_times": ["melt and quench of 2 cells with the learned potential PET-MAD, 64 runs (164 atoms): 2,656 to 9,174 s each on 4 vCPUs (AMD EPYC, Intel Xeon).", "r²SCAN relaxation, 128 runs (164 atoms): 116 to 869 s each on 16 vCPUs (AMD EPYC, Intel Xeon).", "HSE06 single point, 4 runs (164 atoms): 796 to 1,583 s each on 16 vCPUs (Intel Xeon)."]}